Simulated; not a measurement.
{"material": "amorphous SiO₂/largely crystalline HfO₂ with an oxide layer of 75% Dy and 25% B", "family": "dipole layers between amorphous silica and largely crystalline hafnia", "design": {"dopant": "Dy", "codopant": "B", "share": 25}, "added_cations_1e14_per_cm2": {"B": 1.81, "Dy": 5.44}, "method": "Learned potentials made this structure. NEP89 quenched the two films, and PET-MAD relaxed them, and then, with every mass set to 25 u, melted the middle of the stack at 5000 K, held it at 3200 K for 4.5 ps, cooled it to 1400 K in 9 ps and then to 100 K, and relaxed it. r²SCAN in our DFT code at 500 eV (PAW, Γ point, dipole correction) then relaxed it for up to 12 steps, towards 0.12 eV/Å. Atoms tagged 0 stayed where the potentials put them, and those tagged 2 moved as one body. The undoped stacks' and crystalline oxides' values were calculated beforehand in our DFT code, with the same PAW files. A threshold shift is the vacuum step of a blank, which is the same stack with a layer of HfO₂, less this stack's. The learned potential is poor for open 4f shells, so it melted Y in place of Dy, and only the DFT relaxation tells the two apart. There Dy is trivalent, with its 4f electrons held in the core, so their levels are left out of the gap.", "check_against_measurements": "This method missed its check: for six elements, differences between mean shifts were 0.32 V off, where 0.25 was allowed and predicting no change gives 0.44. That supports a large change's direction, and not its size. The other quantities are unchecked. No measured shift was compared for B. Measured with Dy alone, in other stacks: about −0.25 V from a 1 nm cap, of which an unknown share reached the interface (Van Elshocht et al., Journal of Vacuum Science and Technology B 27, 209, 2009).", "limits": "There is no silicon channel, gate metal or fixed charge, and the layer was put at the interface by hand. The potentials have no explicit long-range electrostatics. PET-MAD's energies favour large dipoles more than r²SCAN's do, so it probably exaggerates differences between layers. The slab's free faces can set its gap. The melt's height is fixed by an assumed volume for each oxide, which the added thickness mostly repeats.", "note": "This is one small glass. Its step scatters from glass to glass by 0.6 to 1.2 V, depending on the layer, so only the mean of many is a prediction. A state's shares are as our DFT code divides it among the atoms, and another division would give other shares.", "caution": "Some of these results are doubtful; see the notes after them.", "zero_of_the_shifts": "The blank only adds HfO₂ to HfO₂, which should shift nothing, yet its vacuum step lies 0.26 ± 0.05 V from that of the stack with no layer, for an unknown cause. So the zero of these shifts is unsure by about that much, and those from the blank were mostly more negative than the measured ones. This layer's mean shift is negative from the blank and positive from the stack with no layer, so the calculation doesn't show which way it moves a threshold.", "threshold_shift_of_all_cells_V": {"mean": -0.259, "standard_error": 0.069, "cells": 128, "mean_from_the_stack_with_no_layer": 0.006}, "r2SCAN": {"vacuum_step_hafnia_less_silica_eV": -2.324, "slab_gap_eV": 4.028, "highest_filled_state_shares": {"O": 0.96, "Si": 0.03, "Hf": 0.0, "Dy": 0.01, "B": 0.0}, "lowest_empty_state_shares": {"O": 0.41, "Si": 0.0, "Hf": 0.58, "Dy": 0.01, "B": 0.0}, "threshold_shift_V": 0.499, "largest_force_left_eV_per_angstrom": 0.062, "dopants": {"B": {"effective_coordination_number": 3.47, "oxygen_bond_angstrom": 1.428, "share_of_its_oxygens_on_Si": 0.14, "share_of_its_oxygens_on_Hf": 0.57}, "Dy": {"effective_coordination_number": 5.16, "oxygen_bond_angstrom": 2.26, "share_of_its_oxygens_on_Si": 0.46, "share_of_its_oxygens_on_Hf": 0.5}}, "Si_O_Si_bridges": 41, "oxygens_on_one_Si": 14, "O_O_bonds": 0}, "structure_from_the_learned_potentials": {"cell_angstrom": [10.5, 10.5, 29.0], "elements": "O Si O O O O O O Si Si O O O Si O O O Si O O Si O O O Si Si O Si Si Si Si O O O O O O Si Si O Si O Si O O O O O Si Si O O O Si O O O Si O O Si O Si O O Si Si O O O O O Hf O O O Hf O O O O O O O O O Hf O Hf O O O O O O O Hf O O O O O Hf O Hf O O O Hf O Hf Hf Hf O O O Hf O Hf Hf O O O Hf Hf O Hf O Hf O O Hf O O O Hf O Hf Hf Hf O Hf O O Dy O O O Dy B Dy O O O Dy O Dy O Dy B O O O O", "tags": "11000011000111110101000110110001100010001001010111000100100101010110100021211122221122221212212211122111121222221212111121122122212211111212211111111111111111111111", "positions_angstrom": [[1.753, 3.752, 11.89], [0.734, 1.312, 9.425], [7.84, 9.416, 5.705], [8.157, 5.403, 7.495], [1.144, 0.239, 5.952], [3.814, 4.537, 5.693], [7.638, 8.902, 10.245], [6.882, 0.857, 9.696], [5.002, 1.686, 6.228], [2.759, 5.348, 6.655], [5.724, 2.92, 5.482], [6.097, 9.438, 12.964], [5.193, 9.374, 10.418], [6.365, 10.174, 14.381], [7.056, 4.982, 11.712], [7.268, 5.69, 16.502], [7.448, 3.324, 9.003], [8.593, 5.319, 11.372], [1.737, 1.59, 8.074], [5.297, 0.914, 14.457], [8.158, 5.497, 5.867], [0.932, 2.723, 5.754], [3.029, 6.828, 6.074], [9.124, 5.094, 9.864], [8.842, 8.416, 11.238], [9.995, 9.21, 8.758], [10.113, 8.582, 10.25], [0.274, 3.146, 11.816], [6.322, 9.556, 6.271], [4.019, 7.942, 6.69], [8.679, 4.283, 8.545], [5.25, 5.622, 10.016], [8.774, 6.876, 11.728], [1.177, 5.092, 6.554], [6.14, 9.698, 7.889], [0.122, 8.522, 5.709], [1.87, 0.989, 10.533], [4.744, 5.787, 8.552], [5.435, 4.437, 5.936], [9.903, 0.354, 8.807], [5.532, 5.578, 11.603], [5.652, 0.36, 5.611], [0.051, 3.935, 6.332], [4.455, 4.703, 12.404], [9.838, 3.474, 7.727], [5.092, 2.682, 10.248], [8.956, 8.503, 7.745], [7.937, 0.189, 14.436], [9.215, 9.598, 14.203], [6.196, 2.256, 9.175], [4.578, 7.365, 8.126], [5.369, 8.294, 5.858], [9.338, 4.465, 5.378], [6.744, 4.377, 15.675], [8.583, 6.984, 5.467], [2.973, 9.179, 6.599], [10.392, 2.485, 10.359], [1.333, 9.26, 6.556], [5.412, 1.902, 7.773], [3.539, 9.06, 12.363], [9.041, 8.372, 6.123], [7.774, 4.175, 14.455], [1.845, 1.586, 6.454], [6.832, 3.09, 16.66], [5.596, 4.886, 7.499], [5.045, 8.731, 11.915], [6.472, 9.812, 9.507], [3.397, 1.702, 6.045], [9.079, 9.218, 12.615], [3.217, 5.222, 8.238], [0.969, 8.95, 8.113], [6.674, 5.241, 5.238], [6.469, 7.732, 23.336], [3.275, 1.994, 13.736], [10.425, 5.993, 23.709], [1.371, 9.613, 19.885], [5.465, 7.801, 19.526], [9.094, 4.319, 18.15], [2.367, 9.489, 23.757], [5.172, 9.481, 23.706], [2.686, 4.234, 21.933], [10.466, 4.245, 21.746], [4.122, 7.725, 17.939], [6.705, 7.626, 17.904], [2.368, 5.983, 23.75], [7.942, 0.735, 21.945], [6.468, 0.732, 23.333], [7.614, 9.486, 23.762], [0.09, 4.241, 19.619], [10.473, 0.736, 21.749], [6.496, 9.682, 19.275], [10.418, 2.496, 23.7], [2.692, 0.734, 21.941], [0.825, 4.446, 15.305], [5.223, 7.726, 21.748], [7.944, 7.739, 21.952], [9.657, 3.634, 14.547], [2.397, 2.972, 16.361], [3.564, 7.14, 14.606], [5.215, 4.231, 21.74], [2.362, 2.488, 23.751], [4.056, 9.405, 20.054], [5.417, 0.76, 19.66], [9.402, 9.474, 20.143], [2.773, 2.438, 18.339], [10.474, 7.75, 21.757], [1.467, 0.619, 17.755], [7.938, 4.24, 21.939], [3.806, 5.983, 22.223], [7.609, 2.485, 23.751], [9.056, 5.989, 22.236], [1.218, 4.238, 23.329], [2.709, 6.03, 18.396], [5.221, 0.728, 21.745], [1.626, 7.825, 18.119], [5.171, 5.977, 23.701], [2.714, 9.533, 18.456], [9.62, 2.392, 16.061], [0.159, 7.801, 19.651], [8.105, 6.136, 18.326], [5.167, 2.484, 23.698], [8.96, 8.544, 15.376], [9.027, 0.632, 18.042], [1.224, 7.739, 23.339], [1.219, 0.738, 23.334], [4.074, 6.084, 20.048], [3.808, 9.484, 22.228], [7.614, 5.982, 23.76], [9.052, 2.489, 22.226], [1.288, 2.454, 19.677], [10.424, 9.497, 23.72], [3.802, 2.485, 22.222], [4.07, 2.465, 20.142], [5.27, 4.905, 15.256], [2.653, 5.45, 16.403], [8.297, 2.498, 17.876], [6.164, 9.176, 15.661], [6.464, 4.233, 23.328], [10.477, 0.672, 19.567], [9.06, 9.489, 22.24], [2.692, 7.737, 21.944], [5.344, 4.16, 19.682], [9.291, 2.467, 19.97], [9.3, 6.009, 20.102], [3.338, 4.882, 14.267], [5.462, 7.155, 12.033], [0.296, 10.065, 14.383], [0.038, 2.326, 13.277], [3.363, 2.35, 11.433], [1.727, 4.334, 16.474], [2.34, 8.788, 13.99], [3.952, 4.198, 18.297], [6.562, 5.783, 19.59], [9.624, 4.348, 12.255], [5.318, 7.151, 16.024], [1.277, 4.359, 17.893], [8.028, 9.254, 17.221], [4.018, 0.762, 18.185], [1.179, 1.343, 15.375], [3.919, 0.998, 14.416], [3.098, 0.052, 15.07], [9.359, 7.676, 18.094], [1.293, 5.956, 19.849], [6.555, 2.452, 19.218]]}, "structure_after_r2SCAN": {"cell_angstrom": [10.5, 10.5, 29.0], "elements": "O Si O O O O O O Si Si O O O Si O O O Si O O Si O O O Si Si O Si Si Si Si O O O O O O Si Si O Si O Si O O O O O Si Si O O O Si O O O Si O O Si O Si O O Si Si O O O O O Hf O O O Hf O O O O O O O O O Hf O Hf O O O O O O O Hf O O O O O Hf O Hf O O O Hf O Hf Hf Hf O O O Hf O Hf Hf O O O Hf Hf O Hf O Hf O O Hf O O O Hf O Hf Hf Hf O Hf O O Dy O O O Dy B Dy O O O Dy O Dy O Dy B O O O O", "tags": "11000011000111110101000110110001100010001001010111000100100101010110100021211122221122221212212211122111121222221212111121122122212211111212211111111111111111111111", "positions_angstrom": [[1.669, 3.773, 11.939], [0.708, 1.328, 9.382], [7.84, 9.416, 5.705], [8.157, 5.403, 7.495], [1.144, 0.239, 5.952], [3.814, 4.537, 5.693], [7.544, 8.793, 10.126], [6.837, 0.823, 9.729], [5.002, 1.686, 6.228], [2.759, 5.348, 6.655], [5.724, 2.92, 5.482], [5.978, 9.449, 12.724], [5.09, 9.285, 10.283], [6.105, 10.076, 14.197], [6.986, 5.015, 11.705], [6.785, 5.497, 16.157], [7.448, 3.324, 9.003], [8.509, 5.347, 11.329], [1.737, 1.59, 8.074], [5.009, 0.781, 14.29], [8.158, 5.497, 5.867], [0.932, 2.723, 5.754], [3.029, 6.828, 6.074], [9.082, 5.148, 9.841], [8.728, 8.396, 11.146], [9.995, 9.21, 8.758], [10.058, 8.566, 10.238], [0.201, 3.145, 11.732], [6.322, 9.556, 6.271], [4.019, 7.942, 6.69], [8.679, 4.283, 8.545], [5.312, 5.647, 9.978], [8.745, 6.886, 11.734], [1.177, 5.092, 6.554], [6.14, 9.698, 7.889], [0.122, 8.522, 5.709], [1.796, 1.016, 10.535], [4.744, 5.787, 8.552], [5.435, 4.437, 5.936], [9.903, 0.354, 8.807], [5.438, 5.535, 11.564], [5.652, 0.36, 5.611], [0.051, 3.935, 6.332], [4.303, 4.595, 12.187], [9.838, 3.474, 7.727], [5.087, 2.684, 10.221], [8.956, 8.503, 7.745], [7.675, 0.063, 14.438], [8.933, 9.462, 14.047], [6.2, 2.241, 9.17], [4.578, 7.365, 8.126], [5.369, 8.294, 5.858], [9.338, 4.465, 5.378], [6.327, 4.173, 15.301], [8.583, 6.984, 5.467], [2.973, 9.179, 6.599], [10.379, 2.561, 10.243], [1.333, 9.26, 6.556], [5.412, 1.902, 7.773], [3.396, 9.065, 12.198], [9.041, 8.372, 6.123], [7.444, 4.01, 14.152], [1.845, 1.586, 6.454], [6.443, 2.87, 16.259], [5.596, 4.886, 7.499], [4.892, 8.677, 11.778], [6.41, 9.785, 9.48], [3.397, 1.702, 6.045], [8.816, 9.327, 12.437], [3.217, 5.222, 8.238], [0.969, 8.95, 8.113], [6.674, 5.241, 5.238], [6.098, 7.64, 22.854], [2.965, 1.743, 13.532], [10.055, 5.902, 23.227], [1.016, 9.534, 19.39], [5.091, 7.705, 19.069], [8.735, 4.218, 17.682], [1.997, 9.398, 23.274], [4.802, 9.389, 23.223], [2.315, 4.142, 21.45], [10.096, 4.153, 21.264], [3.768, 7.625, 17.477], [6.347, 7.498, 17.498], [1.997, 5.892, 23.268], [7.571, 0.643, 21.463], [6.097, 0.641, 22.85], [7.243, 9.394, 23.28], [-0.276, 4.167, 19.154], [10.102, 0.645, 21.267], [6.127, 9.591, 18.809], [10.047, 2.405, 23.218], [2.321, 0.643, 21.459], [0.432, 4.507, 14.986], [4.852, 7.635, 21.265], [7.574, 7.648, 21.469], [9.338, 3.558, 14.3], [2.043, 2.969, 15.911], [3.21, 6.992, 14.199], [4.844, 4.139, 21.257], [1.991, 2.397, 23.269], [3.682, 9.328, 19.567], [5.046, 0.668, 19.176], [9.04, 9.38, 19.669], [2.408, 2.38, 17.888], [10.104, 7.659, 21.274], [1.124, 0.58, 17.311], [7.568, 4.149, 21.457], [3.435, 5.892, 21.74], [7.238, 2.394, 23.269], [8.686, 5.898, 21.753], [0.847, 4.146, 22.847], [2.353, 5.969, 17.976], [4.85, 0.636, 21.262], [1.269, 7.754, 17.65], [4.8, 5.885, 23.219], [2.36, 9.467, 17.955], [9.374, 2.281, 15.761], [-0.196, 7.721, 19.171], [7.734, 6.02, 17.897], [4.796, 2.393, 23.216], [8.588, 8.277, 15.041], [8.671, 0.511, 17.624], [0.853, 7.648, 22.857], [0.848, 0.646, 22.852], [3.71, 6.011, 19.591], [3.437, 9.393, 21.746], [7.243, 5.89, 23.278], [8.681, 2.398, 21.744], [0.922, 2.387, 19.226], [10.053, 9.406, 23.238], [3.432, 2.393, 21.739], [3.695, 2.372, 19.665], [4.864, 4.692, 14.868], [2.33, 5.41, 16.014], [7.961, 2.372, 17.453], [5.802, 8.994, 15.365], [6.093, 4.142, 22.845], [10.133, 0.585, 19.094], [8.69, 9.398, 21.758], [2.322, 7.645, 21.462], [5.013, 4.044, 19.213], [8.926, 2.38, 19.504], [8.93, 5.904, 19.644], [2.912, 4.795, 13.894], [5.283, 7.101, 12.042], [0.008, 9.886, 14.264], [-0.136, 2.237, 13.094], [3.333, 2.355, 11.356], [1.379, 4.315, 16.078], [2.036, 8.652, 13.669], [3.618, 4.121, 17.85], [6.204, 5.673, 19.178], [9.531, 4.33, 12.166], [4.968, 6.956, 15.63], [0.948, 4.302, 17.495], [7.656, 9.144, 16.857], [3.667, 0.699, 17.701], [0.932, 1.243, 14.979], [3.634, 0.777, 14.226], [2.816, -0.179, 14.87], [8.993, 7.554, 17.658], [0.923, 5.895, 19.416], [6.199, 2.35, 18.807]]}, "notes_on_the_results": {"known_limit": "Where our DFT code holds a lanthanide's 4f shell in the core, it uses pslibrary's PAW files with an added f projector. That projector was set by agreement with VASP, so a repeat in VASP isn't wholly independent. "}, "run_times": ["melt and quench of 2 cells with the learned potential PET-MAD, 64 runs (164 atoms): 3,274 to 5,510 s each on 4 vCPUs (AMD EPYC).", "r²SCAN relaxation in our DFT code, 128 runs (164 atoms): 138 to 979 s each on 16 vCPUs (AMD EPYC, Intel Xeon).", "HSE06 single point in our DFT code, 4 runs (164 atoms): 504 to 807 s each on 16 vCPUs (AMD EPYC)."]}